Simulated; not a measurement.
{"material": "amorphous Sb₁₇Sn₅Se₇₈", "nominal_atomic_percent": {"Sb": 17.0, "Se": 78.0, "Sn": 5.0}, "how_its_cells_were_made": "A learned potential (a NEP) cooled 6 melts of about 100 atoms (starting temperature 1200 K) at 0.7 K/ps, under 0.3 GPa, and another, PET-MAD, annealed them. VASP, in r²SCAN+rVV10 without spin, then relaxed each glass's atoms and volume at 0 K. The melts were cooled under a load, which was chosen to bring six trial glasses near their measured densities. So fast a quench leaves more disorder than a real glass has, and the composition may really crystallise or unmix.", "cell": "Number 1 of 6. One cell's values scatter about the glass's.", "atoms_in_the_cell": {"Sb": 18, "Se": 81, "Sn": 5}, "structure": {"method": "A learned potential's quench, last relaxed in r²SCAN+rVV10 by our DFT code.", "cubic_cell_side_angstrom": 14.652, "positions_angstrom": {"Sb": [[9.15, 12.07, 13.58], [1.88, 6.53, 0.21], [9.77, 7.08, 8.93], [10.1, 4.74, 1.53], [10.88, 10.87, 2.86], [9.87, 8.17, 14.02], [14.34, 1.97, 1.76], [6.03, 12.91, 6.87], [4.01, 6.53, 7.73], [10.29, 3.46, 12.79], [0.13, 12.61, 1.62], [11.94, 8.34, 5.72], [14.42, 14.13, 7.67], [2.45, 12.71, 12.83], [5.54, 10.35, 13.94], [2.11, 7.22, 4.24], [6.71, 9.82, 9.07], [3.89, 2.05, 11.61]], "Se": [[10.15, 10.49, 11.7], [10.4, 3.06, 4.58], [8.27, 12.39, 8.08], [7.43, 4.52, 3.42], [13.96, 5.24, 2.83], [8.53, 6.74, 1.09], [13.0, 0.45, 3.5], [6.85, 13.45, 1.08], [2.47, 11.34, 4.83], [2.92, 2.62, 6.6], [4.87, 1.14, 13.88], [3.75, 10.63, 12.04], [8.6, 10.15, 0.63], [9.14, 4.96, 5.1], [11.97, 14.5, 12.85], [0.65, 5.9, 6.33], [3.93, 8.32, 5.76], [9.48, 1.36, 5.91], [14.25, 4.29, 4.99], [1.67, 2.19, 3.5], [11.91, 2.04, 8.01], [9.59, 0.35, 1.77], [8.11, 7.72, 12.11], [2.25, 8.69, 9.45], [7.37, 0.82, 8.6], [6.92, 11.81, 12.32], [3.65, 8.97, 2.46], [8.62, 2.92, 0.07], [11.26, 0.0, 8.97], [4.81, 12.3, 0.99], [12.49, 10.75, 12.11], [13.1, 10.91, 4.27], [0.23, 9.01, 6.64], [3.48, 0.78, 2.8], [5.73, 7.99, 2.25], [4.69, 14.39, 10.77], [11.15, 9.98, 7.57], [11.7, 14.02, 1.86], [12.67, 9.0, 1.11], [12.94, 4.05, 11.03], [7.29, 4.58, 10.53], [6.66, 11.5, 4.64], [5.14, 7.73, 9.77], [11.2, 6.13, 7.02], [12.41, 2.06, 13.63], [14.33, 9.54, 2.72], [3.46, 5.12, 3.64], [12.52, 11.16, 14.37], [5.27, 2.28, 2.54], [0.96, 11.86, 10.79], [7.7, 5.42, 12.7], [0.7, 0.1, 0.27], [7.35, 0.84, 5.02], [6.91, 0.57, 10.86], [0.19, 7.35, 13.05], [6.32, 5.72, 6.77], [14.26, 2.07, 8.15], [9.38, 4.51, 9.46], [1.29, 11.2, 6.86], [4.68, 11.13, 8.2], [1.56, 3.91, 14.46], [12.05, 6.6, 2.86], [11.71, 7.41, 10.71], [11.61, 5.28, 14.12], [5.13, 3.16, 0.36], [4.33, 3.05, 8.42], [13.43, 6.07, 9.89], [3.12, 0.29, 6.32], [1.52, 13.24, 3.79], [6.58, 3.01, 7.76], [13.83, 13.28, 10.09], [1.42, 1.28, 11.53], [7.4, 8.69, 6.83], [10.25, 12.59, 4.83], [9.71, 8.87, 4.15], [2.28, 14.0, 8.29], [1.68, 11.16, 0.16], [10.36, 0.15, 11.22], [14.52, 8.98, 8.94], [2.03, 4.82, 10.28], [3.92, 6.89, 13.29]], "Sn": [[5.66, 6.3, 4.28], [2.15, 7.08, 11.44], [8.03, 13.49, 3.48], [8.97, 10.65, 6.19], [0.6, 3.65, 12.08]]}}, "density": {"method": "The volume that VASP's r²SCAN+rVV10 gave after the learned potential's quench.", "known_error": "It was about 4% under the measured density in 32 chalcogenide glasses and films.", "g_per_cm3": 4.85}, "thermal_conductivity": {"method": "Calculated by the harmonic theory of Allen and Feldman, in r²SCAN+rVV10 without spin, by our plane-wave PAW DFT code. That relaxed the cell's atoms again at its volume, to 0.003 eV/Å, and found its force constants by perturbation theory, at 300 eV and Γ. They were interpolated to 4×4×4 wavevectors. The long-ranged forces of the Born charges are left out in this cell, where the filled and empty levels at that k-point, which may be a defect's, lie within 0.5 eV, and the levels there are smeared by 0.05 eV. A mode's diffusivity sums its couplings to the others by the heat flux, and we gave that sum's delta function a Gaussian's standard deviation of 0.32 meV, which is four spacings of the lower half of the modes. The modes have Bose–Einstein statistics, and the structure is frozen at every temperature. Anharmonicity, the long free paths of sound waves, any electrons' heat and a film's interfaces are left out.", "known_error": "It usually reads low, and it failed its check on changes. For about 35 chalcogenide glasses and films at room temperature, it gave a median of about 0.75 of the measured value, and 0.6 to 1.15 for eight in ten. Most bulk selenides read about 0.7, as did Ge₂Sb₂Te₅, the best-measured film, while one laboratory's films and two Te-rich glasses mostly read high. It followed the changes among bulk Ge–Ga–Se glasses, but among like tellurides it did worse than assuming none. Other temperatures are unchecked, and many such glasses soften or crystallise below 600 K.", "at_300_k_w_per_m_k": 0.135, "along_x_y_and_z_at_300_k_w_per_m_k": [0.135, 0.138, 0.131], "by_temperature_w_per_m_k": {"100 K": 0.125, "150 K": 0.131, "200 K": 0.133, "250 K": 0.134, "300 K": 0.135, "400 K": 0.135, "500 K": 0.136, "600 K": 0.136}}, "run_times": ["r²SCAN+rVV10 relaxation, perturbation theory and Allen–Feldman sums in our DFT code (104 atoms): 1,107 s on 16 vCPUs (AMD EPYC)."]}